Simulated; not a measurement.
{"material": "Ta₅As₄ on Si(001)", "family": "metallic compounds on silicon and germanium", "design": {"semiconductor": "Si", "face": "(001)", "contact": "Ta5As4"}, "name": "Ta₅As₄ on Si(001)", "semiconductor": "Si", "semiconductor_face": "(001)", "contact": "Ta5As4", "contact_structure": "relaxed from COD 8104117", "contact_space_group": "I4/m", "spin": "none, so any magnetic order is left out", "terminating_element": null, "segregated_element": null, "method": "Periodic cells of alternating semiconductor and contact, each with two interfaces and its own orientation of the contact, which takes the strain. The learned potential PET-MAD chose each cell's endings and arrangement. Our DFT code then relaxed all but the semiconductor's middle in r²SCAN (PAW, 480 eV). A barrier joins r²SCAN's Fermi level to the bulk's HSE06 band edges through the electrostatic potential in that middle, with spin–orbit coupling in the valence edge. It and the interface energy are means of the cell's two interfaces. The interface energy is against the bulk semiconductor and the strained contact, whose strain energy is the learned potential's, at the chemical potentials given, which are in the middle of any range that is left free, and against the pure element for any added atoms. That with no reservoir has each cell at the potentials that favour it least, of those that the two crystals allow. A relaxation has settled once its forces are under 0.12 eV/Å and the next step promises under 0.03 eV, or once they are under 0.35 eV/Å and two steps have gained under 0.03 eV.", "check_against_measurements": {"summary": "This method failed its comparison with measurements on such contacts. Against published barriers of 12 compound contacts on Si and Ge, half of them sputtered nitrides and most with one reading, it was 0.30 eV off (root mean square). The difference between two contacts was 0.36 eV off, which is worse than the 0.26 eV of predicting none, and had the right sign in only 7 of 18 pairs that differ by 0.2 eV or more. Three of the nitrides, including the worst miss, had an amorphous layer at the interface, which the calculation lacks, but it fails without them too. SiGe and interface energies are unchecked. So these values are this method's, and aren't known to be a real contact's.", "properties": {}}, "notes": ["with one cell, the barrier is that of the arrangement found, and another search could give a different one", "arsenic's chemical potential is against its layers as r²SCAN relaxed them, which lie much further apart than in grey arsenic", "every interface is clean and at 0 K; the search lets the outer 3 to 4 Å of each crystal mix, which for a reactive metal can take up most or all of the contact, as that may be only 11 Å thick", "the search is short and can miss the lowest arrangement, and the barriers have no image lowering or band bending", "the k-mesh is shifted to leave out the zone's centre, so states at a band's very edge aren't sampled; a negative barrier means that the Fermi level lies in the band, and its size is rough", "VASP supplied the band edges' small steps from the k-mesh to the true extrema, and the spin–orbit shift"], "electron_barrier_eV": 0.59, "hole_barrier_eV": 0.53, "hse06_band_gap_eV": 1.12, "interface_energy_J_per_m2": 1.3, "interface_energy_with_no_reservoir_J_per_m2": 1.3, "values_are": "means over the cells", "cells_without_a_result": 0, "barrier_standard_error_eV": 0.14, "barrier_standard_error_is": "from the 0.14 eV by which such a contact's cells usually scatter", "chemical_potentials_against_the_elements_eV": {"Si": 0.0, "Ta": -0.54, "As": -0.67}, "cells": [{"contact_face": "(110)", "contact_strains_percent": [-0.2, -1.0], "area_angstrom2": 118.4, "formula": "As40Si144Ta50", "electron_barrier_eV": 0.59, "hole_barrier_eV": 0.53, "interface_energy_J_per_m2": 1.3, "k_mesh": [4, 2, 1], "largest_force_eV_per_angstrom": 0.094, "relaxation_settled": true, "thickest_mixed_layer_angstrom": 0.0, "contact_atoms": 90, "contact_atoms_over_3.6_angstrom_from_the_semiconductors": 62, "structure_from_the_learned_potential": {"lattice_angstrom": [[3.846, 7.693, 0.0], [-11.539, 7.693, 0.0], [2.818, 0.315, 38.736]], "species": ["Ta", "Ta", "Ta", "Ta", "Ta", "Ta", "Ta", "Ta", "Ta", "Ta", "Ta", "Ta", "Ta", "Ta", "Ta", "As", "As", "As", "As", "As", "Ta", "Ta", "Ta", "Ta", "As", "Ta", "As", "As", "As", "As", "Si", "Si", "Si", "Si", "Si", "Si", "Si", "Si", "Si", "Si", "Si", "Si", "Si", "Si", "Si", "Si", "Si", "Si", "Si", "Si", "Si", "Si", "Si", "Si", "Si", "Si", "Si", "Si", "Si", "Si", "Si", "Si", "Si", "Si", "Si", "Si", "Si", "Si", "Si", "Si", "Si", "Si", "Si", "Si", "Si", "Si", "Si", "Si", "Si", "Si", "Si", "Si", "Si", "Si", "Si", "Si", "Si", "Si", "Si", "Si", "Si", "Si", "Si", "Si", "Si", "Si", "Si", "Si", "Si", "Si", "Si", "Si", "Si", "Si", "Si", "Si", "Si", "Si", "Si", "Si", "Si", "Si", "Si", "Si", "Si", "Si", "Si", "Si", "Si", "Si", "Si", "Si", "Si", "Si", "Si", "Si", "Si", "Si", "Si", "Si", "Si", "Si", "Si", "Si", "Si", "Si", "Si", "Si", "Si", "Si", "Si", "Si", "Si", "Si", "Si", "Si", "Si", "Si", "Si", "Si", "Si", "Si", "Si", "Si", "Si", "Si", "Si", "Si", "Si", "Si", "Si", "Si", "Si", "Si", "Si", "Si", "Si", "Si", "Si", "Si", "Si", "Si", "Si", "Si", "As", "As", "As", "As", "Ta", "As", "Ta", "Ta", "Ta", "Ta", "As", "As", "As", "As", "As", "Ta", "Ta", "Ta", "Ta", "Ta", "Ta", "Ta", "Ta", "Ta", "Ta", "Ta", "Ta", "Ta", "Ta", "Ta", "As", "As", "As", "As", "As", "Ta", "Ta", "Ta", "Ta", "Ta", "As", "As", "As", "As", "As", "As", "As", "As", "As", "As", "Ta", "Ta", "Ta", "Ta", "Ta", "As", "As", "As", "As", "As"], "cartesian_positions_angstrom": [[-7.103, 9.498, -16.396], [-5.576, 6.427, -16.373], [-8.646, 12.544, -16.329], [1.339, 7.915, -16.279], [-4.045, 3.357, -16.275], [-1.416, 8.514, -15.868], [0.12, 5.378, -15.873], [-9.86, 9.981, -15.881], [-8.346, 6.972, -15.872], [-2.959, 11.614, -15.84], [-11.108, 7.451, -15.442], [-4.145, 9.068, -15.435], [-5.711, 12.146, -15.435], [-2.645, 6.006, -15.397], [-1.078, 2.838, -15.351], [-6.246, 8.017, -14.409], [-7.772, 11.035, -14.321], [-4.759, 5.006, -14.288], [0.632, 9.514, -14.246], [2.157, 6.364, -14.252], [-0.315, 7.126, -13.688], [1.313, 3.93, -13.621], [-1.748, 10.364, -13.579], [-8.656, 8.677, -13.61], [-4.422, 10.881, -13.561], [-7.218, 5.695, -13.547], [-1.254, 4.695, -13.523], [-5.898, 13.97, -13.532], [0.259, 1.477, -13.437], [-2.855, 7.875, -13.419], [-6.893, 7.66, -11.672], [-8.59, 11.57, -11.511], [-4.366, 3.66, -11.489], [-3.062, 11.402, -11.481], [-4.42, 7.691, -11.474], [0.698, 7.778, -11.398], [3.115, 7.949, -11.383], [0.479, 3.915, -11.216], [-7.771, 9.603, -10.414], [-7.773, 13.547, -10.398], [-7.554, 5.756, -10.365], [-3.901, 5.697, -10.326], [-3.851, 9.575, -10.18], [0.116, 5.896, -10.088], [0.049, 9.59, -10.079], [-0.064, 1.991, -9.994], [-5.763, 13.448, -9.081], [-1.942, 5.798, -8.925], [-5.848, 9.674, -8.942], [-9.576, 9.535, -8.85], [-5.74, 5.74, -8.85], [-1.931, 9.542, -8.81], [2.021, 5.8, -8.758], [-1.955, 2.016, -8.653], [-5.786, 11.584, -7.571], [-9.59, 7.603, -7.54], [-5.798, 7.722, -7.544], [-9.564, 11.502, -7.49], [-1.929, 11.51, -7.487], [-1.958, 7.65, -7.461], [-1.926, 3.958, -7.421], [1.947, 7.719, -7.4], [-7.664, 11.545, -6.126], [-7.646, 15.379, -6.115], [-3.887, 7.697, -6.131], [-3.867, 11.542, -6.15], [-7.694, 7.679, -6.14], [0.033, 3.857, -6.124], [-0.016, 7.68, -6.111], [-3.863, 3.86, -6.105], [-7.693, 13.462, -4.76], [0.0, 1.923, -4.76], [-3.846, 9.616, -4.76], [-7.693, 5.77, -4.76], [-7.693, 9.616, -4.76], [0.0, 5.77, -4.76], [0.0, 9.616, -4.76], [-3.846, 5.77, -4.76], [-5.77, 9.616, -3.4], [-5.77, 13.462, -3.4], [-1.923, 5.77, -3.4], [-1.923, 9.616, -3.4], [-5.77, 5.77, -3.4], [-9.616, 9.616, -3.4], [1.923, 5.77, -3.4], [-1.923, 1.923, -3.4], [-5.77, 11.539, -2.04], [-9.616, 7.693, -2.04], [-1.923, 7.693, -2.04], [-1.923, 11.539, -2.04], [-5.77, 7.693, -2.04], [-9.616, 11.539, -2.04], [1.923, 7.693, -2.04], [-1.923, 3.846, -2.04], [-3.846, 7.693, -0.68], [-3.846, 11.539, -0.68], [0.0, 3.846, -0.68], [0.0, 7.693, -0.68], [-3.846, 3.846, -0.68], [-7.693, 7.693, -0.68], [-7.693, 11.539, -0.68], [3.846, 7.693, -0.68], [-3.846, 9.616, 0.68], [-7.693, 5.77, 0.68], [0.0, 5.77, 0.68], [0.0, 9.616, 0.68], [-3.846, 5.77, 0.68], [-7.693, 9.616, 0.68], [-7.693, 13.462, 0.68], [0.0, 1.923, 0.68], [-1.923, 5.77, 2.04], [-1.923, 9.616, 2.04], [-9.616, 9.616, 2.04], [1.923, 5.77, 2.04], [-1.923, 1.923, 2.04], [-5.77, 5.77, 2.04], [-5.77, 9.616, 2.04], [-5.77, 13.462, 2.04], [-1.923, 7.693, 3.4], [-1.923, 11.539, 3.4], [-9.616, 11.539, 3.4], [1.923, 7.693, 3.4], [-1.923, 3.846, 3.4], [-5.77, 7.693, 3.4], [-5.77, 11.539, 3.4], [-9.616, 7.693, 3.4], [0.0, 3.846, 4.76], [0.0, 7.693, 4.76], [-7.693, 7.693, 4.76], [-7.693, 11.539, 4.76], [3.846, 7.693, 4.76], [-3.846, 3.846, 4.76], [-3.846, 7.693, 4.76], [-3.846, 11.539, 4.76], [-0.029, 5.763, 6.127], [0.0, 9.63, 6.14], [-7.678, 9.629, 6.11], [-7.725, 13.452, 6.124], [-0.048, 1.93, 6.115], [-3.824, 5.767, 6.152], [-3.804, 9.612, 6.131], [-7.676, 5.756, 6.105], [-9.641, 9.591, 7.4], [-5.767, 13.352, 7.421], [-5.735, 9.661, 7.458], [-5.764, 5.799, 7.486], [1.872, 5.807, 7.489], [-1.95, 2.014, 7.541], [-1.893, 9.586, 7.547], [-1.906, 5.724, 7.574], [-9.587, 7.6, 8.652], [1.825, 3.816, 8.759], [-5.766, 7.768, 8.805], [-5.799, 3.876, 8.853], [1.883, 7.774, 8.851], [-1.845, 7.633, 8.946], [-5.749, 11.51, 8.923], [-1.93, 3.859, 9.084], [-7.631, 15.317, 9.993], [-7.744, 7.713, 10.076], [-7.807, 11.408, 10.083], [-3.849, 7.73, 10.175], [-3.793, 11.611, 10.325], [-3.987, 3.857, 10.37], [0.081, 3.761, 10.401], [0.081, 7.703, 10.418], [-8.169, 13.387, 11.213], [0.731, 1.663, 11.38], [-8.393, 9.525, 11.396], [-3.275, 9.612, 11.464], [-4.645, 5.903, 11.472], [-7.189, 5.954, 11.495], [0.895, 5.734, 11.516], [-0.809, 9.643, 11.672], [-4.83, 9.428, 13.414], [-0.254, 0.438, 13.437], [-1.782, 3.329, 13.521], [-6.43, 12.614, 13.506], [-4.31, 3.926, 13.536], [-3.266, 6.425, 13.55], [0.967, 8.63, 13.591], [-5.939, 6.942, 13.571], [2.538, 5.682, 13.614], [-7.366, 10.183, 13.678], [-9.838, 10.942, 14.244], [-8.315, 7.796, 14.245], [-6.772, 4.605, 14.281], [0.09, 6.272, 14.319], [-1.433, 9.291, 14.406], [-6.606, 14.467, 15.342], [-5.042, 11.303, 15.387], [-1.976, 5.159, 15.423], [-3.537, 8.236, 15.423], [-0.423, 2.162, 15.437], [-4.726, 5.699, 15.829], [-3.184, 2.647, 15.86], [2.174, 7.333, 15.87], [-7.805, 11.934, 15.861], [-6.27, 8.801, 15.86], [-7.485, 6.254, 16.266], [-9.024, 9.392, 16.271], [0.965, 4.76, 16.321], [-2.108, 10.881, 16.364], [-0.58, 7.807, 16.39], [-4.217, 9.838, 17.452], [-5.742, 12.932, 17.402], [-11.118, 8.313, 17.433], [-1.132, 3.703, 17.482], [-2.681, 6.746, 17.469], [-3.568, 4.385, 18.149], [-5.122, 7.464, 18.114], [-6.656, 10.556, 18.12], [-8.169, 13.642, 18.13], [1.835, 9.021, 18.16], [-6.148, 5.032, 18.201], [-7.701, 8.107, 18.177], [-9.223, 11.199, 18.206], [0.788, 6.568, 18.242], [-0.751, 9.637, 18.246], [-2.566, 4.897, 20.527], [-4.117, 7.984, 20.48], [-5.654, 11.052, 20.486], [-7.185, 14.115, 20.523], [-1.016, 1.822, 20.55], [-5.146, 5.543, 20.572], [-6.703, 8.603, 20.561], [-8.237, 11.673, 20.592], [1.787, 7.067, 20.602], [-3.593, 2.466, 20.607], [-0.649, 7.787, 21.274], [-2.185, 10.88, 21.259], [-7.58, 6.23, 21.244], [-9.134, 9.309, 21.297], [0.876, 4.691, 21.327]]}, "structure_relaxed_in_r2scan": {"lattice_angstrom": [[3.846, 7.693, 0.0], [-11.539, 7.693, 0.0], [2.829, 0.255, 38.685]], "species": ["Ta", "Ta", "Ta", "Ta", "Ta", "Ta", "Ta", "Ta", "Ta", "Ta", "Ta", "Ta", "Ta", "Ta", "Ta", "As", "As", "As", "As", "As", "Ta", "Ta", "Ta", "Ta", "As", "Ta", "As", "As", "As", "As", "Si", "Si", "Si", "Si", "Si", "Si", "Si", "Si", "Si", "Si", "Si", "Si", "Si", "Si", "Si", "Si", "Si", "Si", "Si", "Si", "Si", "Si", "Si", "Si", "Si", "Si", "Si", "Si", "Si", "Si", "Si", "Si", "Si", "Si", "Si", "Si", "Si", "Si", "Si", "Si", "Si", "Si", "Si", "Si", "Si", "Si", "Si", "Si", "Si", "Si", "Si", "Si", "Si", "Si", "Si", "Si", "Si", "Si", "Si", "Si", "Si", "Si", "Si", "Si", "Si", "Si", "Si", "Si", "Si", "Si", "Si", "Si", "Si", "Si", "Si", "Si", "Si", "Si", "Si", "Si", "Si", "Si", "Si", "Si", "Si", "Si", "Si", "Si", "Si", "Si", "Si", "Si", "Si", "Si", "Si", "Si", "Si", "Si", "Si", "Si", "Si", "Si", "Si", "Si", "Si", "Si", "Si", "Si", "Si", "Si", "Si", "Si", "Si", "Si", "Si", "Si", "Si", "Si", "Si", "Si", "Si", "Si", "Si", "Si", "Si", "Si", "Si", "Si", "Si", "Si", "Si", "Si", "Si", "Si", "Si", "Si", "Si", "Si", "Si", "Si", "Si", "Si", "Si", "Si", "As", "As", "As", "As", "Ta", "As", "Ta", "Ta", "Ta", "Ta", "As", "As", "As", "As", "As", "Ta", "Ta", "Ta", "Ta", "Ta", "Ta", "Ta", "Ta", "Ta", "Ta", "Ta", "Ta", "Ta", "Ta", "Ta", "As", "As", "As", "As", "As", "Ta", "Ta", "Ta", "Ta", "Ta", "As", "As", "As", "As", "As", "As", "As", "As", "As", "As", "Ta", "Ta", "Ta", "Ta", "Ta", "As", "As", "As", "As", "As"], "cartesian_positions_angstrom": [[-7.107, 9.533, -16.358], [-5.583, 6.473, -16.317], [-8.649, 12.578, -16.286], [1.348, 7.949, -16.235], [-4.048, 3.407, -16.235], [-1.446, 8.55, -15.861], [0.101, 5.42, -15.859], [-9.869, 9.992, -15.847], [-8.361, 7.007, -15.834], [-2.986, 11.653, -15.814], [-11.158, 7.454, -15.433], [-4.197, 9.09, -15.431], [-5.767, 12.166, -15.465], [-2.706, 6.027, -15.412], [-1.105, 2.854, -15.341], [-6.28, 8.056, -14.353], [-7.793, 11.072, -14.286], [-4.76, 5.052, -14.218], [0.624, 9.542, -14.231], [2.137, 6.39, -14.209], [-0.331, 7.177, -13.68], [1.264, 3.943, -13.606], [-1.756, 10.382, -13.592], [-8.674, 8.727, -13.538], [-4.443, 10.914, -13.53], [-7.206, 5.688, -13.522], [-1.288, 4.753, -13.519], [-5.897, 14.003, -13.513], [0.231, 1.501, -13.409], [-2.854, 7.909, -13.415], [-6.882, 7.655, -11.611], [-8.604, 11.564, -11.456], [-4.344, 3.64, -11.489], [-3.075, 11.4, -11.471], [-4.43, 7.655, -11.481], [0.697, 7.762, -11.375], [3.09, 7.932, -11.359], [0.528, 3.894, -11.173], [-7.776, 9.6, -10.381], [-7.761, 13.548, -10.391], [-7.554, 5.752, -10.338], [-3.896, 5.668, -10.309], [-3.856, 9.555, -10.194], [0.115, 5.875, -10.073], [0.061, 9.579, -10.061], [-0.065, 1.977, -9.984], [-5.762, 13.45, -9.061], [-1.937, 5.779, -8.916], [-5.84, 9.664, -8.933], [-9.584, 9.513, -8.838], [-5.733, 5.73, -8.833], [-1.932, 9.528, -8.813], [2.022, 5.796, -8.753], [-1.949, 2.01, -8.64], [-5.786, 11.578, -7.567], [-9.588, 7.597, -7.518], [-5.794, 7.714, -7.539], [-9.557, 11.498, -7.497], [-1.931, 11.496, -7.486], [-1.957, 7.638, -7.462], [-1.922, 3.949, -7.411], [1.951, 7.714, -7.397], [-7.665, 11.541, -6.126], [-7.649, 15.377, -6.107], [-3.883, 7.694, -6.129], [-3.867, 11.54, -6.15], [-7.687, 7.677, -6.133], [0.041, 3.858, -6.123], [-0.013, 7.678, -6.11], [-3.863, 3.859, -6.103], [-7.693, 13.462, -4.76], [0.0, 1.923, -4.76], [-3.846, 9.616, -4.76], [-7.693, 5.77, -4.76], [-7.693, 9.616, -4.76], [0.0, 5.77, -4.76], [0.0, 9.616, -4.76], [-3.846, 5.77, -4.76], [-5.77, 9.616, -3.4], [-5.77, 13.462, -3.4], [-1.923, 5.77, -3.4], [-1.923, 9.616, -3.4], [-5.77, 5.77, -3.4], [-9.616, 9.616, -3.4], [1.923, 5.77, -3.4], [-1.923, 1.923, -3.4], [-5.77, 11.539, -2.04], [-9.616, 7.693, -2.04], [-1.923, 7.693, -2.04], [-1.923, 11.539, -2.04], [-5.77, 7.693, -2.04], [-9.616, 11.539, -2.04], [1.923, 7.693, -2.04], [-1.923, 3.846, -2.04], [-3.846, 7.693, -0.68], [-3.846, 11.539, -0.68], [0.0, 3.846, -0.68], [0.0, 7.693, -0.68], [-3.846, 3.846, -0.68], [-7.693, 7.693, -0.68], [-7.693, 11.539, -0.68], [3.846, 7.693, -0.68], [-3.846, 9.616, 0.68], [-7.693, 5.77, 0.68], [0.0, 5.77, 0.68], [0.0, 9.616, 0.68], [-3.846, 5.77, 0.68], [-7.693, 9.616, 0.68], [-7.693, 13.462, 0.68], [0.0, 1.923, 0.68], [-1.923, 5.77, 2.04], [-1.923, 9.616, 2.04], [-9.616, 9.616, 2.04], [1.923, 5.77, 2.04], [-1.923, 1.923, 2.04], [-5.77, 5.77, 2.04], [-5.77, 9.616, 2.04], [-5.77, 13.462, 2.04], [-1.923, 7.693, 3.4], [-1.923, 11.539, 3.4], [-9.616, 11.539, 3.4], [1.923, 7.693, 3.4], [-1.923, 3.846, 3.4], [-5.77, 7.693, 3.4], [-5.77, 11.539, 3.4], [-9.616, 7.693, 3.4], [0.0, 3.846, 4.76], [0.0, 7.693, 4.76], [-7.693, 7.693, 4.76], [-7.693, 11.539, 4.76], [3.846, 7.693, 4.76], [-3.846, 3.846, 4.76], [-3.846, 7.693, 4.76], [-3.846, 11.539, 4.76], [-0.028, 5.768, 6.127], [-0.006, 9.633, 6.134], [-7.679, 9.631, 6.11], [-7.733, 13.451, 6.124], [-0.043, 1.932, 6.108], [-3.825, 5.769, 6.151], [-3.81, 9.615, 6.13], [-7.676, 5.757, 6.104], [-9.643, 9.595, 7.398], [-5.771, 13.361, 7.412], [-5.735, 9.672, 7.463], [-5.762, 5.814, 7.488], [1.865, 5.811, 7.498], [-1.951, 2.02, 7.52], [-1.898, 9.596, 7.541], [-1.907, 5.732, 7.569], [-9.59, 7.606, 8.642], [1.826, 3.82, 8.754], [-5.761, 7.783, 8.815], [-5.805, 3.887, 8.837], [1.891, 7.797, 8.84], [-1.853, 7.646, 8.935], [-5.755, 11.531, 8.918], [-1.93, 3.86, 9.064], [-7.627, 15.334, 9.987], [-7.754, 7.733, 10.064], [-7.807, 11.437, 10.076], [-3.837, 7.756, 10.197], [-3.796, 11.644, 10.312], [-3.985, 3.867, 10.342], [0.07, 3.763, 10.392], [0.083, 7.71, 10.383], [-8.219, 13.418, 11.177], [0.757, 1.686, 11.361], [-8.389, 9.55, 11.38], [-3.262, 9.657, 11.484], [-4.621, 5.912, 11.474], [-7.195, 5.98, 11.493], [0.912, 5.746, 11.459], [-0.81, 9.656, 11.617], [-4.838, 9.41, 13.419], [-0.229, 0.432, 13.414], [-1.792, 3.319, 13.518], [-6.403, 12.568, 13.522], [-4.33, 3.94, 13.524], [-3.248, 6.406, 13.534], [0.984, 8.595, 13.544], [-5.935, 6.937, 13.595], [2.583, 5.684, 13.61], [-7.361, 10.144, 13.684], [-9.828, 10.931, 14.214], [-8.314, 7.779, 14.236], [-6.776, 4.576, 14.226], [0.103, 6.25, 14.29], [-1.41, 9.266, 14.359], [-6.586, 14.467, 15.346], [-4.985, 11.294, 15.417], [-1.924, 5.156, 15.47], [-3.493, 8.231, 15.435], [-0.379, 2.175, 15.438], [-4.705, 5.669, 15.818], [-3.175, 2.622, 15.838], [2.179, 7.331, 15.852], [-7.792, 11.902, 15.863], [-6.244, 8.771, 15.866], [-7.489, 6.221, 16.241], [-9.038, 9.372, 16.24], [0.958, 4.744, 16.292], [-2.108, 10.848, 16.324], [-0.584, 7.789, 16.364], [-4.198, 9.821, 17.486], [-5.731, 12.923, 17.423], [-11.11, 8.305, 17.44], [-1.098, 3.678, 17.506], [-2.669, 6.734, 17.493], [-3.563, 4.367, 18.134], [-5.122, 7.441, 18.115], [-6.644, 10.516, 18.113], [-8.166, 13.629, 18.108], [1.835, 9.004, 18.149], [-6.14, 5.0, 18.183], [-7.703, 8.08, 18.151], [-9.21, 11.176, 18.188], [0.791, 6.547, 18.216], [-0.747, 9.616, 18.223], [-2.569, 4.886, 20.508], [-4.114, 7.962, 20.468], [-5.653, 11.032, 20.474], [-7.191, 14.096, 20.502], [-1.004, 1.806, 20.539], [-5.146, 5.519, 20.556], [-6.696, 8.575, 20.541], [-8.235, 11.642, 20.582], [1.782, 7.062, 20.577], [-3.586, 2.445, 20.575], [-0.664, 7.757, 21.205], [-2.193, 10.845, 21.198], [-7.61, 6.208, 21.185], [-9.137, 9.273, 21.25], [0.869, 4.655, 21.268]]}}], "run_times": ["structure search with the learned potential PET-MAD (234 atoms): 1,021 s on 16 vCPUs (AMD EPYC).", "r²SCAN relaxation in our DFT code (234 atoms): 437 s on 16 vCPUs (AMD EPYC).", "r²SCAN single point in our DFT code (234 atoms): 443 s on 60 vCPUs (Intel Xeon)."]}